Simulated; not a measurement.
{"formula": "Ba3CuRu2O9", "space_group": "C2/m", "property": "band gap and magnetic moments under pressure", "method": {"name": "r²SCAN, from cells of slightly less and more volume with the shape and atoms relaxed, at 0 K", "program": "dft", "known_error": "In our tests of r²SCAN on nine mostly stiff crystals without moments, the gap's dE/d ln V was on average 1.0 eV from the measured one and its dE/dP 7 meV per GPa, though a soft crystal's error per GPa can be many times that, and those tests say nothing of a magnet's slopes."}, "notes": ["The remaining notes are on the crystal's structure and ground state.", "r²SCAN binds monovalent Cu in oxides too weakly against divalent Cu and the metal, by about 0.1 eV for each Cu atom in our test against measurement. So it makes Cu₂O unstable against CuO and Cu, though the real one is stable.", "r²SCAN can choose the wrong magnetic order, or give one to a crystal that really has none."], "caution": "The crystal's structure or ground state is in some doubt; see the notes after the results.", "structure": {"cell": {"a": 10.058, "b": 5.585, "c": 6.997, "beta": 93.29}, "sites": [["Ba", "2a", 0, 0, 0], ["Ba", "4i", 0.3321, 0, 0.6629], ["Cu", "2c", 0, 0, 0.5], ["Ru", "4i", 0.3374, 0, 0.1688], ["O", "2b", 0, 0.5, 0], ["O", "4e", 0.25, 0.25, 0], ["O", "4i", 0.1876, 0, 0.3176], ["O", "8j", 0.0784, 0.2526, 0.6729]], "relaxed_in": "r²SCAN", "starting_structure": "a calculated one from the Alexandria database"}, "values": {"gap_slope_with_pressure_meV_per_GPa": 14.5, "gap_slope_with_log_volume_eV": -2.01, "least_direct_gap_slope_with_log_volume_eV": -1.36, "log_moment_slope_with_log_volume": 0.25, "hydrostatic_bulk_modulus_GPa": 138}, "ground_state": {"method": "r²SCAN", "program": "dft", "energy_above_hull_meV_per_atom": 15, "band_gap_eV": 0.31, "magnetic_order": "antiferromagnetic", "kind_of_order_is_decided_in_this_method": false}, "notes_on_the_results": {"notes": ["With 1% less and more volume (steps of 0.01 in ln V), and the shape and atoms relaxed, in the same magnetic order, the pressure changes by +1.42 and −1.34 GPa, which is a bulk modulus of 138 GPa. Each 1% of volume changes a by 0.44%, b by 0.23% and c by 0.35%, and the angles too.", "The r²SCAN gap changes by +20 meV when squeezed and by −20 meV when stretched, so dE/d ln V is −2.01 eV and dE/dP is 14.5 meV per GPa.", "The least direct gap changes by +13 meV when squeezed and by −14 meV when stretched, so its dE/d ln V is −1.36 eV and its dE/dP is 9.9 meV per GPa.", "The integral of the spin density's size, which is 0.42 μB per atom, changes by −0.25% when squeezed and by +0.25% when stretched, so d ln m/d ln V is 0.25.", "The remaining notes are on the crystal's structure and ground state.", "The crystal's relaxation began in space group P-3m1 with 15 atoms in the primitive cell, and didn't keep that symmetry.", "The crystal lies 15 meV per atom above another structure of this formula, one from the Materials Project in space group P2_1/m.", "The magnetic order is undecided, since the states that were compared may fill their orbitals differently.", "Without a U, the gap in r²SCAN of a compound with moments on an open d shell can be several times too narrow.", "The ground state leaves out spin–orbit coupling, which is strong on Ru, and can change or remove the moments, and with them the order and any gap."]}, "run_times": {"this_property": ["r²SCAN relaxation in a fixed cell, 7 runs (30 atoms, 120 k-points, spin-polarised): from 31 s (2 steps) to 82 s (5 steps) on 16 vCPUs, summing to 5.9 min.", "r²SCAN single point with band energies, 3 runs (30 atoms, 120 k-points, spin-polarised): from 30 s to 38 s (both of those: bands at 42 k-points) on 16 vCPUs (AMD EPYC), summing to 1.7 min.", "Together these used 2.0 vCPU-hours."]}}